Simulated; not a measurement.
{"title": "Ga(C₂H₅)₃(g) → Ga(C₂H₅)₂* + C₂H₅*, at an adatom and the nearest rest atom (bare In and bare In) on InN(0001)-2×2 with In adatoms", "sort": "dissociative adsorption", "process": "epitaxy on InN from the vapour, or its doping, pretreatment or contamination", "equation": "Ga(C₂H₅)₃(g) → Ga(C₂H₅)₂* + C₂H₅*", "surface": "InN(0001)-2×2 with In adatoms: the face that ends in In, with one adatom over a second-layer atom (the T4 site) and one rest atom in each 2×2 unit. It is clean. The site is an adatom and the nearest rest atom (In and In), which are bare. In the equation, * marks a group on the surface.", "molecules": ["triethylgallium"], "series": [{"series": "dissociative adsorption, as the crystal changes (reaction: Ga(C₂H₅)₃(g) → Ga(C₂H₅)₂* + C₂H₅*; face: (0001)-2×2 with metal adatoms; cover of the other sites: none; site: an adatom and the nearest rest atom)", "what_changes": "the crystal", "here": "InN, at an adatom and the nearest rest atom (bare In and bare In)"}, {"series": "dissociative adsorption, as the reaction changes (crystal: InN; face: (0001)-2×2 with metal adatoms; cover of the other sites: none; at an adatom and the nearest rest atom (bare In and bare In))", "what_changes": "the reaction", "here": "Ga(C₂H₅)₃(g) → Ga(C₂H₅)₂* + C₂H₅*"}, {"series": "dissociative adsorption, as the face changes (reaction: Ga(C₂H₅)₃(g) → Ga(C₂H₅)₂* + C₂H₅*; crystal: InN; cover of the other sites: none)", "what_changes": "the face", "here": "(0001)-2×2 with metal adatoms, at an adatom and the nearest rest atom (bare In and bare In)"}], "method": {"slab": "The slab has 8 atomic layers, and was built at the bulk's r²SCAN+rVV10 lattice constants. Its lowest two layers are held, as is the underside's ending of H on three dangling bonds in four and BF₃ on the fourth. The top's reconstruction and cover were chosen, and weren't tested against others. For this record DFT relaxed all but the 45 held atoms of the slab's 120 (In₅₁B₃N₄₈H₉F₉), in a periodic cell of 12.25 by 12.25 Å at 120° (1.30 nm²) that is 30 Å high.", "dft": "Plane-wave PAW DFT in our DFT code, with a cutoff of 570 eV (around which the plane waves fade out), a 2×2 mesh of k-points shifted from Γ by 0.5 and 0.5 of a step, Gaussian smearing of 0.02 eV and a dipole correction. Each gas is one molecule in a box, at the same cutoff. Structures were converged on r²SCAN+rVV10's own forces, to 0.03 eV/Å unless a doubt says otherwise, by our optimiser, in which a learned potential only chooses the next point. Each energy is then a single point with a search for lower electronic states, magnetic ones included. The values in HSE06-D3(BJ), rev-vdW-DF2 and RPBE are such single points on r²SCAN+rVV10's structures, and not those methods' own minima or saddles. RPBE has no dispersion term, so can put a state that dispersion binds, as it does a large adsorbed molecule, far too high.", "search": "Paths were searched with the potential PET-MAD (PET-MAD-S 1.6, learned from r²SCAN without spin), with D3(BJ) added. From 2 choices of reacting atoms it relaxed 112 poses with the bonds half made, tried to climb from 16 of them to saddles, and drove the bonds from 10 other starts, and found 11 paths, repeats included. The choices were of these sorts: Ga(C₂H₅)₂ goes to the In adatom and C₂H₅ to the In rest atom; Ga(C₂H₅)₂ goes to the In rest atom and C₂H₅ to the In adatom. 3 of the lowest paths were then tried in DFT. The record gives one that runs downhill from the gas if there is one, and otherwise the lowest, preferring those without side reactions. Each saddle has a negative curvature in DFT, and was followed down on both sides. A lower path, or another reaction altogether, may exist. Any barrier between the gas and the path's start wasn't searched for in DFT.", "zero_point_terms": "They are harmonic, from the vibrations of 15 atoms at and around the reacting bonds, with all the others held. Each is for r²SCAN+rVV10's own states, and needn't suit a method whose value is between others. None is given for a value whose free molecule isn't wholly among those atoms.", "warnings": "The optimiser's points go through the program's interface for dynamics, which can warn of a trajectory's energy whenever the search jumps to an unrelated structure. A real change of electronic state at a given structure shows against its single point, and is then listed as a doubt."}, "known_errors": ["This sort of step missed our check against measurements. Against 3 measured activation energies of hydrides' and HCl's sticking on Si(001) and Ge(001), with zero-point terms added and the lowest of our mechanisms for each, r²SCAN+rVV10 was off by 0.33 eV on average (98% of their mean size), and too low in each. On the same structures the error was 0.26 eV (77%) in HSE06-D3(BJ), 0.21 eV (62%) in rev-vdW-DF2, 0.19 eV (57%) in RPBE. An apparent activation energy of sticking is only a rough measure of the saddle's energy from the gas.", "In 94 random steps of this kind, a second search with two to four times the tries found a path more than 0.1 eV lower, or one with no barrier, in 6, where barriers averaged 1.0 eV. Six slower ones hadn't ended, and neither search can find a mechanism that wasn't among its routes.", "On our structures, mostly of non-metals, VASP's single points repeated 133 of r²SCAN+rVV10's barriers to 0.008 eV on average (1% of their mean size), and 159 reaction energies to 0.012 eV (1%). A finer k-mesh moved such values by under 0.01 eV on average (under 1%), and by 0.17 eV at most.", "Energies are electronic ones, extrapolated to no smearing, with no zero-point, thermal or entropy terms and no spin–orbit coupling. They hold for this slab and coverage, and the slab's size wasn't varied for this case."], "doubts": ["Some of these results are doubtful; see the notes after them."], "reacting_bonds": {"site_and_mechanism": "Ga(C₂H₅)₂ goes to the In adatom and C₂H₅ to the In rest atom", "bonds_to_form": ["Ga121–In119", "C122–In3"], "bonds_to_break": ["Ga121–C122"]}, "outcome": "One saddle was found on the path.", "values": [{"quantity": "barrier", "definition": "The energy of the saddle less that of the path's start.", "eV": {"r²SCAN+rVV10": 0.26, "HSE06-D3(BJ)": 0.25, "rev-vdW-DF2": 0.23, "RPBE": 0.27}, "agreement": "The slab's 3 methods with dispersion span 0.03 eV, or 12% of r²SCAN+rVV10's value.", "zero_point_term_to_add_eV": {"r²SCAN+rVV10": -0.03}}, {"quantity": "saddle's energy from the gas", "definition": "The energy of the saddle less that of the reactants apart. It's negative where the saddle lies below the gas's level.", "eV": {"r²SCAN+rVV10": -1.22, "HSE06-D3(BJ)": -1.42, "rev-vdW-DF2": -0.86, "RPBE": 0.52}, "agreement": "The slab's 3 methods with dispersion agree on the sign, and span 0.56 eV, or 46% of r²SCAN+rVV10's value. RPBE, without dispersion, has the opposite sign to r²SCAN+rVV10."}, {"quantity": "reverse barrier", "definition": "The energy of the saddle less that of the path's end.", "eV": {"r²SCAN+rVV10": 0.27, "HSE06-D3(BJ)": 0.3, "rev-vdW-DF2": 0.29, "RPBE": 0.35}, "agreement": "The slab's 3 methods with dispersion span 0.03 eV, or 11% of r²SCAN+rVV10's value.", "zero_point_term_to_add_eV": {"r²SCAN+rVV10": -0.03}}, {"quantity": "largest rise", "definition": "Each method's own largest rise from one state to a later one, between the reactants and the products, among the states that it calculated. In r²SCAN+rVV10 it's from the path's start to the saddle.", "eV": {"r²SCAN+rVV10": 0.26, "HSE06-D3(BJ)": 0.25, "rev-vdW-DF2": 0.23, "RPBE": 0.52}, "agreement": "The slab's 3 methods with dispersion span 0.03 eV, or 12% of r²SCAN+rVV10's value.", "zero_point_term_to_add_eV": {"r²SCAN+rVV10": -0.03}}, {"quantity": "adsorption energy", "definition": "The energy of the path's start less that of the reactants apart. It's negative where the gas binds, before it reacts. Only places near the reacting sites were searched.", "eV": {"r²SCAN+rVV10": -1.48, "HSE06-D3(BJ)": -1.67, "rev-vdW-DF2": -1.08, "RPBE": 0.25}, "agreement": "The slab's 3 methods with dispersion agree on the sign, and span 0.59 eV, or 40% of r²SCAN+rVV10's value. RPBE, without dispersion, has the opposite sign to r²SCAN+rVV10."}, {"quantity": "reaction energy", "definition": "The energy of the path's end less that of the reactants apart. It's negative where the step releases energy. The product is the minimum in which this path ends, and may not be the lowest.", "eV": {"r²SCAN+rVV10": -1.49, "HSE06-D3(BJ)": -1.73, "rev-vdW-DF2": -1.15, "RPBE": 0.17}, "agreement": "The slab's 3 methods with dispersion agree on the sign, and span 0.58 eV, or 39% of r²SCAN+rVV10's value. RPBE, without dispersion, has the opposite sign to r²SCAN+rVV10."}, {"quantity": "reaction energy to the lowest product found", "definition": "The same equation's energy, to the lowest product of a separate search over sites and conformers, which a learned potential proposed and DFT relaxed. No path to that product was calculated. This case's series take this value. Its route or site, before it relaxed: Ga(C₂H₅)₂ goes to the In rest atom and C₂H₅ to the In adatom. In it In3 is bonded to N15, N13, N17 and Ga121; In119 is bonded to C122, In1 and In4; Ga121 is bonded to C136, C129, In3, In120 and In7; C122 is bonded to H128, H127, C123 and In119.", "eV": {"r²SCAN+rVV10": -1.67, "HSE06-D3(BJ)": -1.92, "rev-vdW-DF2": -1.37, "RPBE": -0.36}, "agreement": "The slab's 3 methods with dispersion agree on the sign, and span 0.55 eV, or 33% of r²SCAN+rVV10's value. RPBE, without dispersion, has the same sign as r²SCAN+rVV10."}], "rate_constants": {"about": "log₁₀ of rates in s⁻¹ over one saddle at one site, by harmonic transition-state theory. Each takes its method's energies, and r²SCAN+rVV10's quantum vibrations of the atoms that the zero-point terms cover, with those under 50 cm⁻¹ raised to that. The spread is that of the methods with dispersion. It isn't the whole error, since tunnelling, other paths, anharmonic motion and the other atoms' entropy are left out. None is given where a barrier is too low for the theory, or from a molecule that the method binds by under 3kT. They haven't been checked against measurements, and aren't rates of growth or etching.", "tables": [{"of": "From the path's start over the saddle. The molecule can desorb instead, so this doesn't rank gases by how readily they react.", "rates": [{"celsius": 400, "log10_per_second": {"r²SCAN+rVV10": 11.1, "HSE06-D3(BJ)": 11.2, "rev-vdW-DF2": 11.4, "RPBE": null}, "spread_in_decades": 0.3}, {"celsius": 550, "log10_per_second": {"r²SCAN+rVV10": 11.4, "HSE06-D3(BJ)": 11.5, "rev-vdW-DF2": 11.7, "RPBE": null}, "spread_in_decades": 0.3}, {"celsius": 700, "log10_per_second": {"r²SCAN+rVV10": 11.7, "HSE06-D3(BJ)": 11.7, "rev-vdW-DF2": 11.9, "RPBE": null}, "spread_in_decades": 0.2}]}, {"of": "Backwards from the path's end over the saddle.", "rates": [{"celsius": 400, "log10_per_second": {"r²SCAN+rVV10": 11.0, "HSE06-D3(BJ)": 10.7, "rev-vdW-DF2": 10.8, "RPBE": 10.3}, "spread_in_decades": 0.3}, {"celsius": 550, "log10_per_second": {"r²SCAN+rVV10": 11.3, "HSE06-D3(BJ)": 11.1, "rev-vdW-DF2": 11.2, "RPBE": 10.8}, "spread_in_decades": 0.2}, {"celsius": 700, "log10_per_second": {"r²SCAN+rVV10": 11.6, "HSE06-D3(BJ)": 11.4, "rev-vdW-DF2": 11.5, "RPBE": 11.2}, "spread_in_decades": 0.2}]}]}, "notes": ["In rev-vdW-DF2 the atoms' moments differ much from r²SCAN+rVV10's in the surface before the step.", "In RPBE the atoms' moments differ much from r²SCAN+rVV10's in the surface before the step."], "states": {"about": "All of these are r²SCAN+rVV10's, unless a key names another method. An atom's number is its place in the cell, and a bonded neighbour is any atom within about 1.3 times the sum of the covalent radii, which at a saddle can be a mere contact. Energies count from the surface before the step, with any arriving gas far away. An imaginary wavenumber is from DFT's curvature along a direction that the optimiser's model gave, so its size is a lower limit. Stiff vibrations are the harmonic ones above 1300 cm⁻¹, of the atoms around the reacting bonds alone. A slab's gap and edges are those of the whole thin slab at its k-points, surface states and underside included, so they aren't the material's own. Those points omit Γ, so they can overstate even the slab's gap, and serve only to compare states. Where a molecule has no bound empty level, its LUMO is a state of its box. The dipole is the whole cell's, and is positive where its positive end is on top.", "in_order": [{"state": "the surface before the step", "is": "a minimum", "bonded_neighbours_Å": {"In3": "N17 2.11, N15 2.11, N13 2.11", "In119": "In1 2.82, In4 2.84, In6 2.84"}, "bader_charges_e": {"In3": 1.45, "In119": 0.04}, "gap_eV": {"r²SCAN+rVV10": 0.1, "HSE06-D3(BJ)": 0.28}, "band_edges_from_the_vacuum_eV": {"r²SCAN+rVV10": {"highest_filled": -4.46, "lowest_empty": -4.36}, "HSE06-D3(BJ)": {"highest_filled": -4.49, "lowest_empty": -4.21}}, "dipole_e_Å": 1.6}, {"state": "the arriving gas", "is": "a molecule of GaC₆H₁₅", "lengths_Å": {"Ga121–C122": 1.97}, "stiff_vibrations_per_cm": [1442, 3008, 3033], "bonded_neighbours_Å": {"Ga121": "C122 1.97, C129 1.97, C136 1.97", "C122": "H127 1.10, H128 1.10, C123 1.53, Ga121 1.97"}, "bader_charges_e": {"Ga121": 1.27, "C122": -0.36}, "homo_lumo_gap_eV": {"r²SCAN+rVV10": 4.67, "HSE06-D3(BJ)": 5.41}}, {"state": "the path's start", "is": "a minimum", "energy_eV": -1.48, "lengths_Å": {"Ga121–In119": 2.75, "C122–In3": 2.85, "Ga121–C122": 2.02}, "stiff_vibrations_per_cm": [1458, 2884, 2950], "bonded_neighbours_Å": {"In3": "N15 2.12, N17 2.12, N13 2.13", "In119": "C129 2.62, Ga121 2.75, In4 2.80, In6 2.81, In1 3.06", "Ga121": "C136 1.99, C122 2.02, C129 2.15, In119 2.75, In1 2.92", "C122": "H128 1.10, H127 1.11, C123 1.52, Ga121 2.02"}, "bader_charges_e": {"In3": 1.5, "In119": 0.19, "Ga121": 0.94, "C122": -0.36, "sum over the atoms from the gas": -0.4}, "gap_eV": {"r²SCAN+rVV10": 0.13, "HSE06-D3(BJ)": 0.33}, "dipole_e_Å": 1.76, "other_bonds_since_the_reactants": "In1–Ga121 and In119–C129 formed"}, {"state": "the saddle", "is": "a saddle", "energy_eV": -1.22, "lengths_Å": {"Ga121–In119": 2.81, "C122–In3": 2.39, "Ga121–C122": 2.26}, "angles_deg": {"C122–Ga121–In119": 102, "Ga121–C122–In3": 124}, "imaginary_wavenumber_per_cm": 389, "stiff_vibrations_per_cm": [1358, 2987, 3123], "bonded_neighbours_Å": {"In3": "N15 2.15, N17 2.17, N13 2.19, C122 2.39", "In119": "In4 2.79, In6 2.81, In1 3.10, Ga121 2.81", "Ga121": "C136 1.99, C129 2.05, C122 2.26, In119 2.81, In1 2.95", "C122": "H128 1.09, H127 1.09, C123 1.51, Ga121 2.26, In3 2.39"}, "bader_charges_e": {"In3": 1.48, "In119": 0.14, "Ga121": 0.86, "C122": -0.51, "sum over the atoms from the gas": -0.41}, "gap_eV": {"r²SCAN+rVV10": 0.12, "HSE06-D3(BJ)": 0.31}, "dipole_e_Å": 1.78, "other_bonds_since_the_reactants": "In1–Ga121 formed"}, {"state": "the path's end", "is": "a minimum", "energy_eV": -1.49, "lengths_Å": {"Ga121–In119": 2.77, "C122–In3": 2.22, "Ga121–C122": 3.07}, "stiff_vibrations_per_cm": [1429, 2924, 3021], "bonded_neighbours_Å": {"In3": "N15 2.19, N17 2.20, N13 2.22, C122 2.22", "In119": "Ga121 2.77, In4 2.80, In6 2.81, In1 3.28", "Ga121": "C136 1.99, C129 2.06, In119 2.77, In1 2.78", "C122": "H127 1.10, H128 1.10, C123 1.52, In3 2.22"}, "bader_charges_e": {"In3": 1.44, "In119": 0.16, "Ga121": 0.66, "C122": -0.33, "sum over the atoms from the gas": -0.57}, "gap_eV": {"r²SCAN+rVV10": 0.13, "HSE06-D3(BJ)": 0.32}, "dipole_e_Å": 1.92, "other_bonds_since_the_reactants": "In1–Ga121 formed"}]}, "structures": {"about": "Positions in Å of the reacting groups and the atoms that hold them, with the vacuum along +z. The slab is periodic in its plane, so two bonded atoms may be printed a cell apart. The minima and saddles are r²SCAN+rVV10's.", "the path's start": "In1 4.09 0.09 17.48; In3 1.01 1.77 17.06; In4 7.14 1.74 17.31; In6 4.10 3.54 17.42; N13 2.07 -0.01 16.60; N15 -1.06 1.77 16.60; N17 2.06 3.56 16.61; In119 5.36 2.06 19.46; Ga121 3.27 0.46 20.26; C122 1.49 1.33 19.84; C123 0.54 1.61 21.00; H124 -0.41 2.05 20.67; H125 0.30 0.68 21.54; H126 0.99 2.30 21.72; H127 1.75 2.28 19.34; H128 0.99 0.63 19.15; C129 4.05 1.84 21.71; C130 3.64 1.16 23.02; H131 3.79 1.84 23.87; H132 2.59 0.87 23.02; H133 4.22 0.26 23.22; H134 5.10 2.16 21.84; H135 3.48 2.76 21.55; C136 3.51 -1.37 20.98; C137 4.99 -1.71 21.16; H138 5.14 -2.71 21.58; H139 5.52 -1.70 20.20; H140 5.50 -1.00 21.81; H141 2.98 -1.45 21.93; H142 3.04 -2.09 20.30", "the saddle": "In1 4.08 0.07 17.46; In3 0.98 1.78 17.29; In4 7.17 1.74 17.31; In6 4.06 3.56 17.37; N13 2.07 0.01 16.60; N15 -1.06 1.77 16.61; N17 2.04 3.54 16.61; In119 5.36 2.12 19.40; Ga121 3.36 0.35 20.30; C122 1.47 1.36 19.59; C123 0.50 1.73 20.69; H124 -0.48 2.06 20.31; H125 0.31 0.88 21.35; H126 0.90 2.54 21.30; H127 2.26 2.07 19.31; H128 1.41 0.36 19.16; C129 3.95 1.53 21.88; C130 3.19 1.05 23.12; H131 3.45 1.65 23.99; H132 2.11 1.11 22.98; H133 3.43 0.01 23.36; H134 5.02 1.48 22.08; H135 3.71 2.58 21.68; C136 3.15 -1.53 20.91; C137 4.49 -2.03 21.44; H138 4.42 -3.06 21.82; H139 5.25 -2.04 20.66; H140 4.87 -1.42 22.26; H141 2.39 -1.55 21.70; H142 2.79 -2.17 20.11", "the path's end": "In1 4.09 0.06 17.38; In3 0.99 1.77 17.46; In4 7.17 1.73 17.32; In6 4.03 3.54 17.30; N13 2.06 0.02 16.61; N15 -1.03 1.77 16.63; N17 2.01 3.53 16.61; In119 5.39 2.27 19.41; Ga121 3.94 0.02 20.15; C122 1.33 1.56 19.64; C123 0.21 1.79 20.65; H124 -0.70 1.25 20.38; H125 0.50 1.48 21.66; H126 -0.05 2.85 20.69; H127 2.19 2.21 19.85; H128 1.66 0.51 19.68; C129 4.60 1.02 21.84; C130 3.40 1.37 22.72; H131 3.71 1.68 23.71; H132 2.81 2.18 22.28; H133 2.73 0.51 22.84; H134 5.22 0.24 22.29; H135 5.26 1.89 21.79; C136 3.08 -1.61 20.88; C137 3.96 -2.35 21.88; H138 3.48 -3.28 22.22; H139 4.92 -2.64 21.43; H140 4.18 -1.75 22.76; H141 2.14 -1.30 21.35; H142 2.80 -2.27 20.05"}, "notes_on_the_results": {"doubts": ["Another proposed path, which might be lower, came to nothing in DFT. It reacted in another way first.", "One of the potential's lowest adsorbed complexes reacted as DFT relaxed it, by this step or another, so there may be a way with no barrier, or a deeper well before the saddle.", "In the lowest product the surface's own In6–In119 parted too. The equation doesn't show that, and its energy includes it."]}, "run_times": ["relaxations with the learned potential PET-MAD and D3(BJ) (120 atoms): 31 s on 8 vCPUs (AMD EPYC).", "search for the step's paths with the learned potential PET-MAD and D3(BJ) (142 atoms): 2,936 s on 16 vCPUs (AMD EPYC).", "r²SCAN+rVV10 relaxation in our DFT code, with the learned potential PET-MAD choosing the steps, 7 runs (120 to 142 atoms): 112 to 1,140 s each on 16 vCPUs (AMD EPYC, Intel Xeon).", "r²SCAN+rVV10 single point in our DFT code, with a search for lower electronic states, 10 runs (120 to 142 atoms): 351 to 1,886 s each on 16 vCPUs (AMD EPYC, Intel Xeon).", "r²SCAN+rVV10 relaxation of a molecule in our DFT code, with the learned potential PET-MAD choosing the steps (22 atoms): 243 s on 8 vCPUs (Intel Xeon).", "r²SCAN+rVV10 single point of a molecule in our DFT code, with a search for lower electronic states (22 atoms): 58 s on 8 vCPUs (Intel Xeon).", "r²SCAN+rVV10 search for saddles and their ends in our DFT code, with the learned potential PET-MAD choosing the steps (142 atoms): 7,151 s on 16 vCPUs (Intel Xeon).", "search for the lowest product with the learned potential PET-MAD and D3(BJ) (142 atoms): 591 s on 16 vCPUs (Intel Xeon).", "rev-vdW-DF2 single point in our DFT code, with a search for lower electronic states, 2 runs (120 to 142 atoms): 359 to 528 s each on 16 vCPUs (AMD EPYC, AMD EPYC 9755).", "RPBE single point in our DFT code, with a search for lower electronic states, 2 runs (120 to 142 atoms): 435 to 846 s each on 16 vCPUs (AMD EPYC 9755, Intel Xeon).", "HSE06-D3(BJ) single point in our DFT code, with a search for lower electronic states, 2 runs (120 to 142 atoms): 35 to 36 s each on one H100.", "rev-vdW-DF2 single point of a molecule in our DFT code, with a search for lower electronic states (22 atoms): 54 s on 8 vCPUs (AMD EPYC 9755).", "RPBE single point of a molecule in our DFT code, with a search for lower electronic states (22 atoms): 28 s on 8 vCPUs (Intel Xeon).", "HSE06-D3(BJ) single point of a molecule in our DFT code, with a search for lower electronic states (22 atoms): 69 s on 16 vCPUs (Intel Xeon).", "rev-vdW-DF2 single points on 3 structures in our DFT code, with a search for lower electronic states (142 atoms): 1,917 s on 16 vCPUs (Intel Xeon 6975P-C).", "RPBE single points on 3 structures in our DFT code, with a search for lower electronic states (142 atoms): 1,352 s on 16 vCPUs (Intel Xeon).", "HSE06-D3(BJ) single points on 3 structures in our DFT code, with a search for lower electronic states (142 atoms): 146 s on one H100.", "r²SCAN+rVV10 force constants by finite differences in our DFT code, 4 runs (120 to 142 atoms): 1,024 to 4,635 s each on 16 vCPUs (AMD EPYC, AMD EPYC 9755, Intel Xeon).", "r²SCAN+rVV10 force constants by finite differences in our DFT code (22 atoms): 842 s on 8 vCPUs (AMD EPYC 9755)."]}